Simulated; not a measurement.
{"formula": "Na3LiAg4F8", "space_group": "C2/m", "property": "orbital make-up of the electronic states", "method": {"name": "r²SCAN, with Löwdin's projections of the states", "program": "our DFT code", "known_error": "In our tests on 61 crystals, our DFT code and VASP agreed within 0.05 eV on a centre and 1 point on a share nine times in ten, but another choice of orbitals often changes a share by 10 to 60% of itself, and typically moves a centre by 0.1 eV, or by 0.3 for an early metal's d and 0.7 for a metal's p."}, "notes": ["Our DFT code projects the states on free atoms' orbitals, made orthogonal by Löwdin's method, and our own script averages over energy, so counts and shares are approximate.", "A shell's centre is the mean energy of the middle 80% of its filled states, over all its element's atoms, and its marks are the means around their 10% and 90% points. Its count includes its share of the bonds, so a formally empty shell has one too.", "What a shell has below the lowest energy that is counted, as in the 2s bands of N, O and F, is left out, so its count can be short.", "Energies are from the valence-band top, and states are counted down to −12 eV. A shell may have gaps between its marks, so its centre is a mean and needn't be a level. Weight in a distant band can pull a mark far out, and the centre too.", "The shares of the highest filled and the lowest empty state are means over any states that are degenerate with them. Those within 0.3 eV can differ, since a flatter band nearby can outweigh that state.", "The remaining notes are on the crystal's structure and ground state.", "r²SCAN puts Cu's and Ag's filled d levels too high, so such a compound's gap is typically 1 to 2 eV too narrow, and can close."], "caution": "Some of these results are doubtful; see the notes after them.", "structure": {"cell": {"a": 11.002, "b": 6.353, "c": 6.849, "beta": 121.6}, "sites": [["Na", "2a", 0, 0, 0], ["Na", "4e", 0.25, 0.25, 0], ["Li", "2b", 0, 0.5, 0], ["Ag", "2c", 0, 0, 0.5], ["Ag", "2d", 0, 0.5, 0.5], ["Ag", "4f", 0.25, 0.25, 0.5], ["F", "4i", 0.2384, 0, 0.2191], ["F", "4i", 0.2786, 0, 0.7946], ["F", "8j", 0.0106, 0.2589, 0.7871]], "relaxed_in": "r²SCAN", "starting_structure": "a calculated one from the Alexandria database"}, "values": {"filled_shells": {"Ag 4d": {"electrons_per_atom": 9.9, "centre_eV": -1.18, "lower_mark_eV": -3.3, "upper_mark_eV": -0.2}, "F 2p": {"electrons_per_atom": 5.8, "centre_eV": -3.2, "lower_mark_eV": -4.1, "upper_mark_eV": -1.2}}, "shares_within_0.3_eV_of_the_valence_band_top_percent": {"Ag 4d": 74, "F 2p": 25, "the rest": 1}, "shares_within_0.3_eV_of_the_conduction_band_bottom_percent": {"F 2p": 12, "Ag 4d": 5, "the rest": 84}, "shares_of_the_highest_filled_state_percent": {"Ag 4d": 68, "F 2p": 31, "the rest": 1}, "shares_of_the_lowest_empty_state_percent": {"F 2p": 9, "Ag 4d": 5, "the rest": 86}}, "ground_state": {"method": "r²SCAN", "program": "our DFT code", "energy_above_hull_meV_per_atom": 26, "magnetic_order": "none"}, "notes_on_the_results": {"notes": ["The rest of the states lies in shells that aren't named, such as most elements' outer s, or in no orbital, as between the atoms. At the conduction-band bottom it is so large that the named shells are a poor description. Most metals' empty p shells aren't projected on, so their neighbours' counts and shares take in part of that weight."]}, "run_times": {"this_property": ["Our DFT code, r²SCAN single point with density of states (16 atoms, 5×5×5 k-mesh, 1,210-point k-mesh for the density of states): 45 s on 16 vCPUs (Intel Xeon)."]}}